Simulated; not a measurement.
{"formula": "La4Zr3O12", "space_group": "P1", "property": "point defect", "of": {"defect": "Nd on La's site", "site": ["La", "1a", 0.5629, 0.0938, 0.2636]}, "method": {"name": "HSE06 supercell at one k-point, with the atoms held where r²SCAN left them after a search in PBEsol, and corrected for its size, with the 4f electrons of Nd held in the core, as many as Nd³⁺ has", "program": "VASP 6.6.1, with our DFT code for the band gap and the permittivities, and pydefect 0.10.1 for the correction", "known_error": "This sort of defect wasn't checked systematically, but donors' levels deeper than 0.1 eV were 0.3 eV from measured ones on average, and anion vacancies' 0.5 eV; any level at which the 4f shell of Nd gains or loses an electron is missing, and so is any charge that needs one."}, "notes": ["An electron that might trap itself beside it wasn't sought. Only the nearest neighbours are listed, so longer bonds may be left out.", "The remaining notes are on the crystal's structure and ground state.", "The gap in r²SCAN is typically 20 to 30% too narrow, by our tests."], "caution": "Some of these results are doubtful; see the notes after them.", "structure": {"cell": {"a": 6.622, "b": 6.635, "c": 6.638, "alpha": 98.03, "beta": 98.81, "gamma": 100.44}, "sites": [["La", "1a", 0, 0, 0], ["La", "1a", 0.0981, 0.2662, 0.5671], ["La", "1a", 0.4024, 0.788, 0.7201], ["La", "1a", 0.5629, 0.0938, 0.2636], ["Zr", "1a", 0.3245, 0.5352, 0.1561], ["Zr", "1a", 0.7177, 0.4068, 0.8758], ["Zr", "1a", 0.8445, 0.7008, 0.4631], ["O", "1a", 0.023, 0.3791, 0.9584], ["O", "1a", 0.1016, 0.9446, 0.6737], ["O", "1a", 0.1052, 0.5824, 0.4159], ["O", "1a", 0.275, 0.2513, 0.2676], ["O", "1a", 0.2855, 0.81, 0.0546], ["O", "1a", 0.3974, 0.4544, 0.8392], ["O", "1a", 0.5244, 0.7588, 0.4076], ["O", "1a", 0.6384, 0.0971, 0.9184], ["O", "1a", 0.663, 0.4872, 0.1846], ["O", "1a", 0.7522, 0.3183, 0.5696], ["O", "1a", 0.7701, 0.6994, 0.7692], ["O", "1a", 0.8801, 0.9529, 0.3097]], "relaxed_in": "r²SCAN", "starting_structure": "a guess, made by putting other elements into another crystal's structure, and relaxing or resizing it with learned potentials"}, "values": {"host_band_gap_eV": 5.47, "stable_charges": null, "transition_levels": [{"charges": "+1/0", "above_valence_band_eV": null, "below_conduction_band_eV": null}, {"charges": "0/-1", "above_valence_band_eV": null, "below_conduction_band_eV": null}, {"charges": "-1/-2", "above_valence_band_eV": null, "below_conduction_band_eV": null}]}, "ground_state": {"method": "r²SCAN", "program": "our DFT code", "energy_above_hull_meV_per_atom": 65, "magnetic_order": "none"}, "notes_on_the_results": {"notes": ["Charges from +2 to −2 were calculated, in a supercell of 57 atoms whose images lie 9.5 Å apart. There, at one mean-value k-point, away from Γ, VASP relaxed 19 defect structures with PBEsol, and then, with r²SCAN, the best at each charge that the defect held. A relaxation stops, often at its first step in the second functional, once it is predicted to gain under 4 meV more in the first or 8 meV in the second, and that gain is counted. One that runs out of steps may have up to 50 meV left. The size correction (after Kumagai and Oba) uses a static permittivity of 22 to 30 by axis. Of three sites it is on the one that is lowest at a charge of 0, by 0.03 and 0.05 eV in PBEsol. Its other charges were started only there, and on another site its levels may differ. Of the four sites that La has, only three were calculated.", "VASP then ran HSE06 on four of the defect's structures and on the perfect cell, with the atoms held. Those are the states that were stable in r²SCAN or might become so, and the hybrid hasn't tested any other charge. The valence-band top is the perfect cell's highest level, moved by r²SCAN's step from its k-point to the true top, and the gap of 5.5 eV is HSE06's by our DFT code.", "The study in r²SCAN has these doubts. At a charge of −1, but for the move of the conduction-band bottom to HSE06's, electrons are bound hardly more deeply than in the perfect crystal, if at all, and may lie on the host. So that charge isn't counted. A hole traps itself beside it by 0.82 eV, and in the perfect crystal by 1.03 eV, so the defect hardly binds it, and the energy and levels at a charge of +1 aren't counted. Whether a charge more negative than 0 is stable isn't known, since that turns on an energy that this method can't give. The hybrid ran only on its structures, so a level beside a charge of +1 and −1 isn't settled here either.", "As the Fermi level rises through the gap, the defect's charge seems to go from +1 to 0, then −1, then −2. (+1/0) isn't settled, and came out 0.62 eV above the valence-band top and 4.85 eV below the conduction-band bottom. (0/−1) isn't settled, and came out 4.87 eV above the valence-band top and 0.60 eV below the conduction-band bottom. (−1/−2) isn't settled, and came out 5.09 eV above the valence-band top and 0.38 eV below the conduction-band bottom.", "Counting from the valence-band top, the study from r²SCAN's energies, in the same gap, has (+1/0) at 0.82 eV; (0/−1) at 4.75 eV; (−1/−2) at 5.01 eV. That study's energy at a charge of +1 isn't plain r²SCAN's, whose self-interaction tends to spread a carrier. The trapped hole's energy is taken from its orbital, as calculated in the same structure without that carrier. Not all of that study's levels are settled.", "At a charge of 0, it has 7 O at 2.32 to 2.70 Å, where La had 7 O at 2.34 to 2.72 Å. At a charge of −1, with one unpaired electron and 55% of the atoms' spin on one Zr and one La, it has 7 O at 2.33 to 2.66 Å, where La had 7 O at 2.34 to 2.72 Å. At a charge of +1, with one unpaired electron and 89% of the atoms' spin on two O, it has 7 O at 2.28 to 2.72 Å, where La had 7 O at 2.34 to 2.72 Å. At a charge of −2, it has 6 O at 2.32 to 2.59 Å, where La had 7 O at 2.34 to 2.72 Å (of which 1 O is now 2.97 Å away).", "With self-interaction taken out, the study in r²SCAN traps a hole 0.82 eV from the valence-band top, at a charge of +1. Methods can differ by half an eV or more on such a carrier, even on one structure.", "The 4f electrons of Nd are held in the core, so any band edge, level or trapping that they would bring is left out. Much of the conduction-band bottom lies on La, whose 4f levels r²SCAN misplaces, so the defect's levels are less sure than usual.", "HSE06 often makes so wide a gap too narrow, by a few tenths of an eV or, in the widest, by over 2 eV, so levels may lie further from one edge or both than is given, and one just inside the true gap may be missed.", "The remaining notes are on the crystal's structure and ground state.", "Another structure of this formula, one built by analogy with a form of Y₄Zr₃O₁₂, in space group P-1, lies 24 meV per atom below the crystal."]}, "run_times": {"this_property": ["Our DFT code, r²SCAN single point (19 atoms, 36 k-points): 22 s on 4 vCPUs (AMD EPYC).", "Our DFT code, HSE06 single point with band energies (19 atoms, 3×3×3 k-mesh, bands at 6 k-points): 2.9 min on 16 vCPUs (AMD EPYC).", "Our DFT code, r²SCAN single point with band energies (19 atoms, 75 k-points, bands at 4 k-points): 12 s on 16 vCPUs (AMD EPYC).", "Our DFT code, r²SCAN DFPT Γ-point phonons, permittivity and Born charges with their ground state (19 atoms, 36 k-points, further k-points of its own for the field's response): 81 s on 16 vCPUs (AMD EPYC).", "pydefect, finite-size charge corrections, 27 runs: 2 to 5 s each on 4 vCPUs, summing to 77 s.", "Its runs, timed or not, include those on the perfect crystal, and the semilocal search for the defect's structures."]}}